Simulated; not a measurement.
{"material": "amorphous Y₀.₉Al₀.₁O₁.₂₉N₀.₁₄ on 4H-SiC", "family": "amorphous insulators on GaN and silicon carbide", "design": {"channel": "4H-SiC", "host": "Y", "guest": "Al", "share": 0.1, "nitrogen": 0.1}, "what": "one cell of amorphous Y₀.₉Al₀.₁O₁.₂₉N₀.₁₄", "formula": "Al4Y38N6O54", "method": "Quenched from the melt with the learned potential PET-MAD, which also gave the vibrations, and relaxed with its cell in r²SCAN (our DFT code). The gap with vibrations is from one snapshot, so its difference from the gap at rest is noisy. A gap is at Γ. It passes over one filled level for every 20 anions, and up to as many empty ones that are spread over fewer than ten atoms. The optical permittivity is from r²SCAN in VASP.", "check_against_measurements": {"summary": "Barriers for holes were compared with 18 photoemission values from three groups, mostly of simple oxides on GaN. A change of insulator within one group's values was 0.63 eV off, against 1.03 eV for predicting no change, but among the metal oxides alone it was hardly better than predicting no change. Barriers for electrons failed the same check (1.6 eV off, no better than no change), and oxynitrides, the interface's own dipole and the other properties are unchecked.", "properties": {"barrier for holes": {"bar": "missed, with an error in a change of 0.63 eV, where 0.5 was allowed and predicting no change gives 1.03", "least_change_taken_as_resolved": "0.65 eV"}}, "failed": {"barrier for electrons": "an error in a change of 1.63 eV, against a bar of 0.50 and 1.60 for predicting no change"}}, "known_limit": "Against 12 measured cases on GaN and SiC, ten of this method's conduction edges were within about 0.8 eV, as often high as low. MgO's was about 3 eV too low, and that of an oxide of Al and Ti 1.5 eV too high. So a change in the barrier for electrons between insulators was no better than predicting none.", "caveats": ["By our own rule, a cell is partly crystallised if its cations' strongest Bragg peak is over half a perfect crystal's. Glassy ones have 0.15 to 0.4 of it, and some lie between.", "The hybrid's gaps of these glasses can miss those of real films by about 2 eV either way. Silica's is 9.9 eV against a measured 8.9 (Afanas'ev and Stesmans, 2000), and MgO's barriers on GaN are 2.3 eV for holes and 0.1 for electrons, against a measured 1.2 and 2.8 (Supardan and colleagues, 2019)."], "quench_ps": 13.8, "partly_crystallised": false, "density_g_cm3": 4.845, "optical_permittivity_zz": 3.948, "gap_ev": {"r2scan": 2.992, "hse06": 3.784, "dielectric_dependent_pbe0": 4.528, "dielectric_dependent_pbe0_with_vibrations": 4.295}, "cations": {"Al": {"anions_around": 4.0, "median_bond_angstrom": 1.787}, "Y": {"anions_around": 6.026, "median_bond_angstrom": 2.293}}, "largest_force_left_ev_angstrom": 0.036, "structure_from_learned_potential": {"lattice_angstrom": [[11.488, 0.0, 0.0], [0.0, 11.488, 0.0], [0.0, 0.0, 11.488]], "sites_fractional": [["O", 0.357, 0.492, 0.6201], ["O", 0.3589, 0.4395, 0.8391], ["Y", 0.9793, 0.2071, 0.2111], ["O", 0.952, 0.6395, 0.3379], ["Y", 0.5302, 0.1159, 0.5897], ["Y", 0.9516, 0.492, 0.6971], ["N", 0.1766, 0.9286, 0.7608], ["Y", 0.2661, 0.6045, 0.7588], ["O", 0.194, 0.7211, 0.6171], ["O", 0.2325, 0.0243, 0.0267], ["Y", 0.1842, 0.4371, 0.2157], ["O", 0.7642, 0.4922, 0.3478], ["Y", 0.8025, 0.7444, 0.9653], ["O", 0.6208, 0.9832, 0.4794], ["O", 0.1143, 0.2794, 0.0919], ["Y", 0.58, 0.6852, 0.6894], ["Y", 0.3357, 0.7143, 0.201], ["Y", 0.9932, 0.9902, 0.4142], ["O", 0.6418, 0.3183, 0.8702], ["Y", 0.2785, 0.1672, 0.4161], ["O", 0.3961, 0.7307, 0.8235], ["Y", 0.1938, 0.9834, 0.2068], ["Y", 0.6937, 0.0882, 0.3371], ["Al", 0.7601, 0.8465, 0.2551], ["O", 0.6318, 0.7913, 0.8799], ["O", 0.5714, 0.214, 0.4156], ["O", 0.403, 0.2423, 0.6911], ["O", 0.857, 0.314, 0.0845], ["N", 0.2289, 0.5985, 0.318], ["N", 0.104, 0.4639, 0.8221], ["Y", 0.7407, 0.4768, 0.9316], ["N", 0.6852, 0.056, 0.7134], ["O", 0.8669, 0.1744, 0.3731], ["Y", 0.4555, 0.4707, 0.9925], ["N", 0.3402, 0.1354, 0.2238], ["O", 0.8649, 0.3796, 0.8313], ["O", 0.7593, 0.5899, 0.0882], ["O", 0.4482, 0.8844, 0.9952], ["O", 0.0193, 0.3775, 0.3013], ["N", 0.0439, 0.5571, 0.0879], ["Y", 0.0348, 0.7381, 0.1949], ["Y", 0.7719, 0.234, 0.7409], ["Y", 0.008, 0.3013, 0.4766], ["Al", 0.0517, 0.5846, 0.9297], ["O", 0.9496, 0.6597, 0.5961], ["O", 0.4728, 0.6637, 0.3214], ["O", 0.2263, 0.1976, 0.8345], ["Y", 0.677, 0.3722, 0.4727], ["O", 0.4287, 0.0114, 0.7494], ["Y", 0.5211, 0.8358, 0.3943], ["Y", 0.6169, 0.5698, 0.2345], ["O", 0.6963, 0.7281, 0.3287], ["O", 0.6282, 0.2821, 0.6311], ["O", 0.1915, 0.8056, 0.1088], ["O", 0.8539, 0.8238, 0.1338], ["O", 0.0976, 0.8584, 0.337], ["O", 0.4606, 0.7657, 0.5648], ["O", 0.4682, 0.649, 0.0611], ["Y", 0.232, 0.35, 0.6951], ["Y", 0.6783, 0.2357, 0.0403], ["O", 0.6305, 0.527, 0.5873], ["O", 0.9009, 0.6104, 0.869], ["O", 0.1354, 0.7036, 0.8718], ["Al", 0.373, 0.1442, 0.8079], ["O", 0.362, 0.0239, 0.51], ["O", 0.9667, 0.9703, 0.6054], ["Y", 0.7694, 0.9381, 0.5918], ["O", 0.0926, 0.4555, 0.5615], ["Y", 0.8936, 0.4917, 0.2029], ["Y", 0.3233, 0.8849, 0.6332], ["O", 0.5969, 0.4054, 0.1045], ["Y", 0.4697, 0.2946, 0.2541], ["O", 0.5952, 0.1598, 0.1857], ["O", 0.3806, 0.8865, 0.2637], ["O", 0.7242, 0.7619, 0.6051], ["Y", 0.0145, 0.3223, 0.9355], ["Y", 0.0875, 0.0881, 0.7259], ["O", 0.3082, 0.3525, 0.3704], ["O", 0.0011, 0.0324, 0.1479], ["Y", 0.3824, 0.5266, 0.4316], ["O", 0.4536, 0.1457, 0.944], ["Y", 0.5181, 0.4053, 0.7205], ["O", 0.1074, 0.1295, 0.3486], ["O", 0.9574, 0.1521, 0.855], ["O", 0.3451, 0.3826, 0.1167], ["O", 0.6308, 0.929, 0.2335], ["O", 0.8621, 0.3438, 0.5889], ["Y", 0.4734, 0.009, 0.1446], ["Y", 0.5891, 0.9914, 0.8654], ["Y", 0.1021, 0.6324, 0.468], ["Y", 0.9099, 0.0135, 0.983], ["O", 0.7268, 0.0584, 0.9857], ["Al", 0.4958, 0.7474, 0.9432], ["Y", 0.2817, 0.205, 0.041], ["O", 0.5877, 0.5529, 0.8463], ["O", 0.8252, 0.9247, 0.3722], ["O", 0.9153, 0.8651, 0.8721], ["Y", 0.2522, 0.8663, 0.9309], ["Y", 0.7999, 0.6451, 0.4672], ["O", 0.143, 0.2092, 0.5843], ["Y", 0.0338, 0.7993, 0.7267], ["O", 0.5353, 0.443, 0.3544]]}, "structure_after_r2scan": {"lattice_angstrom": [[11.594, 0.103, -0.318], [0.103, 11.743, 0.246], [-0.318, 0.246, 11.178]], "sites_fractional": [["O", 0.2819, 0.5192, 0.5938], ["O", 0.3578, 0.448, 0.8271], ["Y", 0.9863, 0.2008, 0.2032], ["O", 0.9737, 0.6286, 0.3358], ["Y", 0.5336, 0.1146, 0.5907], ["Y", 0.9377, 0.4949, 0.6921], ["N", 0.1752, 0.9336, 0.7635], ["Y", 0.2591, 0.6114, 0.765], ["O", 0.1917, 0.7384, 0.6197], ["O", 0.2731, 0.0237, 0.0384], ["Y", 0.1897, 0.4326, 0.2137], ["O", 0.7717, 0.5067, 0.3652], ["Y", 0.8014, 0.7353, 0.9534], ["O", 0.6358, 0.9819, 0.4934], ["O", 0.1194, 0.2815, 0.0918], ["Y", 0.5742, 0.6751, 0.6861], ["Y", 0.3595, 0.7233, 0.2069], ["Y", 0.9902, 0.9779, 0.4119], ["O", 0.6482, 0.3134, 0.8729], ["Y", 0.2666, 0.176, 0.4202], ["O", 0.3902, 0.7296, 0.8368], ["Y", 0.197, 0.9818, 0.2135], ["Y", 0.6965, 0.0873, 0.3463], ["Al", 0.7566, 0.8545, 0.2306], ["O", 0.6274, 0.7887, 0.8708], ["O", 0.588, 0.2172, 0.4203], ["O", 0.3912, 0.2473, 0.6839], ["O", 0.8561, 0.3186, 0.0812], ["N", 0.2337, 0.6059, 0.3061], ["N", 0.0972, 0.4631, 0.8203], ["Y", 0.7467, 0.4666, 0.943], ["N", 0.6822, 0.0532, 0.7282], ["O", 0.8758, 0.1528, 0.3612], ["Y", 0.4555, 0.4811, 0.9934], ["N", 0.338, 0.1437, 0.2349], ["O", 0.8605, 0.3803, 0.8262], ["O", 0.7678, 0.5888, 0.0889], ["O", 0.4632, 0.881, 0.0063], ["O", 0.0265, 0.3635, 0.3004], ["N", 0.0475, 0.5499, 0.0909], ["Y", 0.0808, 0.7135, 0.2048], ["Y", 0.7705, 0.228, 0.7508], ["Y", 0.9836, 0.2963, 0.4774], ["Al", 0.048, 0.5779, 0.9277], ["O", 0.9603, 0.6667, 0.5934], ["O", 0.4879, 0.6627, 0.3404], ["O", 0.2215, 0.1986, 0.8337], ["Y", 0.6671, 0.3829, 0.4834], ["O", 0.4227, 0.0156, 0.7588], ["Y", 0.5488, 0.8299, 0.4068], ["Y", 0.6232, 0.5701, 0.2311], ["O", 0.6978, 0.7302, 0.291], ["O", 0.6209, 0.2784, 0.6375], ["O", 0.2079, 0.8096, 0.1081], ["O", 0.8351, 0.8482, 0.0999], ["O", 0.1023, 0.8581, 0.3329], ["O", 0.4591, 0.7822, 0.5747], ["O", 0.4845, 0.6491, 0.0705], ["Y", 0.2158, 0.3598, 0.6876], ["Y", 0.6753, 0.2354, 0.05], ["O", 0.5552, 0.5114, 0.5881], ["O", 0.897, 0.6032, 0.8651], ["O", 0.1283, 0.6984, 0.8742], ["Al", 0.3672, 0.1485, 0.8052], ["O", 0.3595, 0.0386, 0.5163], ["O", 0.9582, 0.97, 0.6062], ["Y", 0.7723, 0.9217, 0.6399], ["O", 0.0623, 0.4439, 0.5602], ["Y", 0.903, 0.4945, 0.2125], ["Y", 0.3214, 0.8934, 0.6323], ["O", 0.6042, 0.4103, 0.0968], ["Y", 0.4681, 0.2915, 0.2618], ["O", 0.5855, 0.1621, 0.1908], ["O", 0.3948, 0.8876, 0.2779], ["O", 0.7075, 0.7481, 0.5798], ["Y", 0.0123, 0.3158, 0.929], ["Y", 0.0832, 0.0904, 0.7257], ["O", 0.3138, 0.3566, 0.3758], ["O", 0.016, 0.0402, 0.1189], ["Y", 0.395, 0.5237, 0.4369], ["O", 0.4562, 0.1555, 0.9432], ["Y", 0.5166, 0.388, 0.7367], ["O", 0.1098, 0.1071, 0.3419], ["O", 0.9517, 0.1503, 0.8474], ["O", 0.347, 0.3843, 0.1115], ["O", 0.6334, 0.9424, 0.2379], ["O", 0.8434, 0.3372, 0.588], ["Y", 0.4631, 0.0164, 0.1516], ["Y", 0.5844, 0.9962, 0.8802], ["Y", 0.1235, 0.6136, 0.4865], ["Y", 0.8976, 0.0001, 0.9726], ["O", 0.7292, 0.0711, 0.9912], ["Al", 0.5021, 0.7503, 0.9482], ["Y", 0.2833, 0.2106, 0.042], ["O", 0.5903, 0.5449, 0.8487], ["O", 0.8379, 0.8858, 0.3648], ["O", 0.8847, 0.8644, 0.8338], ["Y", 0.2663, 0.874, 0.9344], ["Y", 0.8273, 0.6824, 0.4385], ["O", 0.1297, 0.2117, 0.5801], ["Y", 0.039, 0.8038, 0.7207], ["O", 0.5375, 0.4425, 0.343]]}, "run_times": ["r²SCAN and HSE06 on the channel's crystal in our DFT code (8 atoms): 8 s on 16 vCPUs (Intel Xeon).", "melt, quench and vibrations of the glass with PET-MAD, 6 runs (102 atoms): 2,428 to 3,088 s each on 4 vCPUs (AMD EPYC).", "r²SCAN relaxation of the glass in our DFT code, 6 runs (102 atoms): 143 to 915 s each on 16 vCPUs (AMD EPYC, Intel Xeon).", "levels of the glass in our DFT code, once with HSE06 and twice with dielectric-dependent PBE0, 6 runs (102 atoms): 200 to 409 s each on 16 vCPUs (AMD EPYC, Intel Xeon).", "melt and quench of the insulator on the channel with PET-MAD, 10 runs (274 atoms): 835 to 1,970 s each on 16 vCPUs (AMD EPYC, Intel Xeon).", "r²SCAN relaxation of the stack in our DFT code, 10 runs (370 atoms): 200 to 392 s each on 16 vCPUs (AMD EPYC, Intel Xeon)."]}